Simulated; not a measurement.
{"material": "YNi on 4H-SiC(000-1)", "family": "contacts to silicon carbide", "design": {"semiconductor": "4H-SiC", "face": "(000-1)", "contact": "YNi"}, "name": "YNi on 4H-SiC(000-1)", "semiconductor": "4H-SiC", "semiconductor_face": "(000-1)", "contact": "YNi", "contact_structure": "relaxed from COD 2106095", "contact_space_group": "Pnma", "spin": "none, so any magnetic order is left out", "terminating_element": null, "segregated_element": null, "method": "Periodic cells of alternating semiconductor and contact, each with two interfaces and its own orientation of the contact, which takes the strain. The learned potential PET-MAD chose each cell's endings and arrangement. Our DFT code then relaxed all but the semiconductor's middle in r²SCAN (PAW, 480 eV). A barrier joins r²SCAN's Fermi level to the bulk's HSE06 band edges through the electrostatic potential in that middle, with spin–orbit coupling in the valence edge. It is the named face's, and the interface energy is the mean of that face's and the opposite one's. The interface energy is against the bulk semiconductor and the strained contact, whose strain energy is the learned potential's, at the chemical potentials given, which are in the middle of any range that is left free, and against the pure element for any added atoms. That with no reservoir has each cell at the potentials that favour it least, of those that the two crystals allow. A relaxation has settled once its forces are under 0.12 eV/Å and the next step promises under 0.03 eV, or once they are under 0.35 eV/Å and two steps have gained under 0.03 eV.", "check_against_measurements": {"summary": "This method failed its comparison with measurements on such contacts. Against 8 published barriers of cleanly laid or reacted contacts on bare 6H-SiC, it was 0.39 eV off (root mean square), and 0.18 eV too high on average. Seven more, on oxygen-covered 3C-SiC, were 0.71 eV too low. Over all 15, the difference between two contacts was 0.51 eV off, which is worse than the 0.41 eV of predicting none, and had the right sign in only 12 of 23 pairs that differ by 0.2 eV or more. Most compounds, and interface energies, are unchecked. The calculated gaps are 0.11 to 0.14 eV under the measured ones in Hara's thesis (Kyoto University). So these values are this method's, and aren't known to be a real contact's.", "properties": {}}, "notes": ["on this polar face the barrier is rough, as the potential's slope in the semiconductor's middle is followed in a straight line to the face", "every interface is clean and at 0 K; the search lets the outer 3 to 4 Å of each crystal mix, which for a reactive metal can take up most or all of the contact, as that may be only 11 Å thick", "the search is short and can miss the lowest arrangement, and the barriers have no image lowering or band bending", "the k-mesh is shifted to leave out the zone's centre, so states at a band's very edge aren't sampled; a negative barrier means that the Fermi level lies in the band, and its size is rough", "VASP supplied the band edges' small steps from the k-mesh to the true extrema, and the spin–orbit shift", "the search could add or remove outer atoms, so the element that meets the contact needn't be the one that usually ends this face"], "electron_barrier_eV": 1.7, "hole_barrier_eV": 1.43, "hse06_band_gap_eV": 3.14, "interface_energy_J_per_m2": 1.03, "interface_energy_with_no_reservoir_J_per_m2": 1.33, "values_are": "means over the cells", "cells_without_a_result": 0, "barrier_standard_error_eV": 0.19, "barrier_standard_error_is": "from the 0.27 eV by which such a contact's cells usually scatter", "chemical_potentials_against_the_elements_eV": {"Si": -0.36, "C": -0.36, "Y": -0.39, "Ni": -0.39}, "cells": [{"contact_face": "(100)", "contact_strains_percent": [0.7, -2.9], "area_angstrom2": 65.5, "formula": "C72Ni26Si72Y30", "electron_barrier_eV": 1.74, "hole_barrier_eV": 1.39, "interface_energy_J_per_m2": 0.89, "rough_electron_barrier_at_the_opposite_face_eV": 1.31, "k_mesh": [6, 2, 1], "largest_force_eV_per_angstrom": 0.106, "relaxation_settled": true, "thickest_mixed_layer_angstrom": 0.0, "contact_atoms": 56, "contact_atoms_over_3.6_angstrom_from_the_semiconductors": 43, "structure_from_the_learned_potential": {"lattice_angstrom": [[4.614, 2.664, 0.0], [-6.152, 10.655, 0.0], [4.11, -3.54, 40.104]], "species": ["Ni", "Ni", "Ni", "Y", "Y", "Y", "Y", "Y", "Y", "Ni", "Ni", "Si", "Si", "Si", "Si", "Si", "Si", "Si", "Si", "C", "C", "C", "C", "C", "C", "C", "C", "Si", "Si", "Si", "Si", "Si", "Si", "Si", "Si", "C", "C", "C", "C", "C", "C", "C", "C", "Si", "Si", "Si", "Si", "Si", "Si", "Si", "Si", "C", "C", "C", "C", "C", "C", "C", "C", "Si", "Si", "Si", "Si", "Si", "Si", "Si", "Si", "C", "C", "C", "C", "C", "C", "C", "C", "Si", "Si", "Si", "Si", "Si", "Si", "Si", "Si", "C", "C", "C", "C", "C", "C", "C", "C", "Si", "Si", "Si", "Si", "Si", "Si", "Si", "Si", "C", "C", "C", "C", "C", "C", "C", "C", "Si", "Si", "Si", "Si", "Si", "Si", "Si", "Si", "C", "C", "C", "C", "C", "C", "C", "C", "Si", "Si", "Si", "Si", "Si", "Si", "Si", "Si", "C", "C", "C", "C", "C", "C", "C", "C", "Si", "Si", "Si", "Si", "Si", "Si", "Si", "Si", "C", "C", "C", "C", "C", "C", "C", "C", "Y", "Y", "Y", "Y", "Y", "Y", "Ni", "Ni", "Ni", "Ni", "Ni", "Ni", "Y", "Y", "Y", "Y", "Y", "Y", "Ni", "Ni", "Ni", "Ni", "Ni", "Ni", "Y", "Y", "Y", "Y", "Y", "Y", "Ni", "Ni", "Ni", "Ni", "Ni", "Ni", "Y", "Y", "Y", "Y", "Y", "Y", "Ni", "Ni", "Ni"], "cartesian_positions_angstrom": [[-1.588, 6.192, -14.956], [0.53, 2.636, -14.762], [-3.611, 9.806, -14.763], [0.659, 7.489, -13.962], [-1.401, 11.058, -13.442], [2.717, 3.924, -13.443], [-2.71, 8.005, -12.884], [-0.577, 4.315, -12.88], [-4.674, 11.516, -12.792], [-0.088, 8.907, -11.784], [1.516, 6.134, -11.782], [1.518, 2.714, -10.49], [-3.044, 10.62, -10.49], [-1.6, 13.287, -10.486], [-3.042, 5.349, -10.388], [3.071, 5.324, -10.378], [-0.006, 10.656, -10.378], [-1.479, 7.99, -10.263], [0.026, 5.386, -10.261], [-4.631, 11.536, -9.901], [3.061, 3.547, -9.804], [-1.55, 11.538, -9.805], [-3.07, 8.868, -9.788], [-0.011, 3.57, -9.788], [-1.534, 6.222, -9.712], [1.565, 6.247, -9.671], [0.038, 8.891, -9.672], [-4.623, 11.542, -7.956], [3.068, 3.549, -7.899], [-1.546, 11.541, -7.899], [-3.074, 8.881, -7.874], [-0.001, 3.556, -7.874], [-1.536, 6.219, -7.821], [1.549, 6.226, -7.818], [0.013, 8.886, -7.818], [-4.62, 9.775, -7.294], [0.0, 1.77, -7.292], [-3.089, 12.425, -7.298], [-1.542, 9.774, -7.255], [1.539, 4.435, -7.255], [-3.07, 7.117, -7.224], [-1.526, 4.442, -7.224], [0.004, 7.108, -7.218], [-3.083, 12.429, -5.377], [0.002, 1.772, -5.372], [-1.542, 9.776, -5.352], [-4.619, 9.774, -5.373], [0.002, 7.106, -5.33], [-3.074, 7.114, -5.334], [1.541, 4.434, -5.352], [-1.53, 4.44, -5.334], [-1.541, 11.55, -4.735], [1.537, 0.888, -4.735], [-0.002, 8.886, -4.718], [-3.081, 8.89, -4.724], [1.542, 6.212, -4.718], [-1.538, 6.217, -4.712], [3.079, 3.548, -4.735], [0.005, 3.545, -4.724], [-1.538, 11.543, -2.832], [1.538, 0.888, -2.832], [0.0, 8.879, -2.832], [-3.076, 8.879, -2.832], [1.538, 6.215, -2.832], [-1.538, 6.215, -2.832], [3.076, 3.552, -2.832], [0.0, 3.552, -2.832], [0.0, 10.655, -2.209], [-3.076, 10.655, -2.209], [-3.076, 5.327, -2.209], [-1.538, 7.991, -2.209], [-1.538, 2.664, -2.209], [0.0, 5.327, -2.209], [0.0, 0.0, -2.209], [1.538, 2.664, -2.209], [0.0, 10.655, -0.315], [-3.076, 10.655, -0.315], [-3.076, 5.327, -0.315], [-1.538, 7.991, -0.315], [-1.538, 2.664, -0.315], [0.0, 5.327, -0.315], [0.0, 0.0, -0.315], [1.538, 2.664, -0.315], [-1.538, 11.543, 0.315], [1.538, 0.888, 0.315], [0.0, 8.879, 0.315], [-3.076, 8.879, 0.315], [1.538, 6.215, 0.315], [-1.538, 6.215, 0.315], [3.076, 3.552, 0.315], [0.0, 3.552, 0.315], [-1.538, 11.543, 2.203], [1.538, 0.888, 2.203], [0.0, 8.879, 2.203], [-3.076, 8.879, 2.203], [1.538, 6.215, 2.203], [-1.538, 6.215, 2.203], [3.076, 3.552, 2.203], [0.0, 3.552, 2.203], [-3.076, 12.431, 2.826], [0.0, 1.776, 2.826], [-1.538, 9.767, 2.826], [-4.614, 9.767, 2.826], [0.0, 7.103, 2.826], [-3.076, 7.103, 2.826], [1.538, 4.44, 2.826], [-1.538, 4.44, 2.826], [-3.08, 12.436, 4.722], [-0.004, 1.777, 4.73], [-1.535, 9.768, 4.712], [-4.612, 9.772, 4.717], [0.002, 7.096, 4.722], [-3.07, 7.101, 4.717], [1.534, 4.437, 4.732], [-1.538, 4.435, 4.73], [-1.54, 11.548, 5.334], [1.534, 0.893, 5.358], [0.004, 8.873, 5.334], [-3.072, 8.88, 5.336], [1.539, 6.209, 5.371], [-1.535, 6.208, 5.358], [3.072, 3.554, 5.372], [-0.004, 3.549, 5.374], [-0.002, 8.863, 7.21], [-1.55, 11.546, 7.21], [-3.069, 8.881, 7.217], [-1.533, 6.207, 7.25], [1.535, 0.893, 7.252], [1.539, 6.206, 7.269], [3.071, 3.553, 7.27], [0.001, 3.55, 7.274], [-0.008, 10.647, 7.781], [-1.534, 7.986, 7.836], [-3.076, 10.657, 7.838], [-3.078, 5.324, 7.87], [-0.002, -0.005, 7.871], [0.002, 5.319, 7.9], [1.534, 2.665, 7.901], [-1.533, 2.663, 7.917], [-0.043, 10.626, 9.639], [-1.564, 8.007, 9.739], [-3.071, 10.62, 9.741], [1.49, 8.045, 9.762], [-1.512, 13.246, 9.764], [0.011, 5.356, 9.813], [1.57, 2.656, 9.815], [-1.536, 2.663, 9.83], [-3.106, 8.858, 10.302], [-1.54, 6.258, 10.41], [-0.034, 8.907, 10.404], [-1.528, 11.495, 10.406], [-4.575, 11.515, 10.414], [1.525, 6.234, 10.465], [3.088, 3.528, 10.466], [0.017, 3.56, 10.529], [0.069, 1.437, 12.169], [-1.799, 4.67, 12.17], [-4.186, 8.248, 12.281], [-2.848, 11.556, 12.621], [-0.651, 7.747, 12.62], [1.45, 4.389, 12.676], [-2.805, 6.616, 14.031], [-4.904, 10.256, 14.033], [-0.771, 3.108, 14.132], [-2.621, 9.15, 14.337], [1.445, 2.074, 14.453], [-0.562, 5.55, 14.452], [1.651, 6.88, 15.513], [-0.405, 10.426, 15.482], [3.707, 3.319, 15.517], [0.422, 3.8, 16.574], [-1.659, 7.354, 16.49], [-3.693, 10.879, 16.497], [2.69, 5.114, 17.59], [0.612, 8.666, 17.551], [-1.42, 12.19, 17.557], [0.498, 6.238, 18.06], [-1.542, 9.768, 18.041], [2.572, 2.656, 18.062], [-1.846, 4.884, 19.123], [-3.884, 8.412, 19.119], [0.224, 1.305, 19.13], [1.488, 4.435, 20.12], [-0.551, 7.982, 20.122], [-2.602, 11.508, 20.12], [-0.78, 3.134, 21.179], [-2.813, 6.674, 21.216], [-4.861, 10.196, 21.182], [-0.678, 5.577, 21.689], [-2.695, 9.07, 21.689], [1.384, 1.991, 21.674], [1.661, 6.922, 22.742], [-0.359, 10.418, 22.743], [3.722, 3.342, 22.686], [0.347, 3.85, 23.72], [-1.681, 7.326, 23.848], [-3.676, 10.822, 23.721], [2.618, 5.151, 24.734], [0.652, 8.676, 24.887], [-1.418, 12.141, 24.733]]}, "structure_relaxed_in_r2scan": {"lattice_angstrom": [[4.614, 2.664, 0.0], [-6.152, 10.655, 0.0], [4.142, -3.524, 40.12]], "species": ["Ni", "Ni", "Ni", "Y", "Y", "Y", "Y", "Y", "Y", "Ni", "Ni", "Si", "Si", "Si", "Si", "Si", "Si", "Si", "Si", "C", "C", "C", "C", "C", "C", "C", "C", "Si", "Si", "Si", "Si", "Si", "Si", "Si", "Si", "C", "C", "C", "C", "C", "C", "C", "C", "Si", "Si", "Si", "Si", "Si", "Si", "Si", "Si", "C", "C", "C", "C", "C", "C", "C", "C", "Si", "Si", "Si", "Si", "Si", "Si", "Si", "Si", "C", "C", "C", "C", "C", "C", "C", "C", "Si", "Si", "Si", "Si", "Si", "Si", "Si", "Si", "C", "C", "C", "C", "C", "C", "C", "C", "Si", "Si", "Si", "Si", "Si", "Si", "Si", "Si", "C", "C", "C", "C", "C", "C", "C", "C", "Si", "Si", "Si", "Si", "Si", "Si", "Si", "Si", "C", "C", "C", "C", "C", "C", "C", "C", "Si", "Si", "Si", "Si", "Si", "Si", "Si", "Si", "C", "C", "C", "C", "C", "C", "C", "C", "Si", "Si", "Si", "Si", "Si", "Si", "Si", "Si", "C", "C", "C", "C", "C", "C", "C", "C", "Y", "Y", "Y", "Y", "Y", "Y", "Ni", "Ni", "Ni", "Ni", "Ni", "Ni", "Y", "Y", "Y", "Y", "Y", "Y", "Ni", "Ni", "Ni", "Ni", "Ni", "Ni", "Y", "Y", "Y", "Y", "Y", "Y", "Ni", "Ni", "Ni", "Ni", "Ni", "Ni", "Y", "Y", "Y", "Y", "Y", "Y", "Ni", "Ni", "Ni"], "cartesian_positions_angstrom": [[-1.612, 6.176, -14.969], [0.51, 2.623, -14.749], [-3.629, 9.792, -14.752], [0.648, 7.482, -13.991], [-1.417, 11.013, -13.465], [2.673, 3.928, -13.46], [-2.7, 7.948, -12.894], [-0.624, 4.35, -12.893], [-4.674, 11.512, -12.754], [-0.072, 8.904, -11.791], [1.521, 6.145, -11.791], [1.534, 2.73, -10.513], [-3.022, 10.621, -10.513], [-1.606, 13.281, -10.497], [-3.038, 5.352, -10.393], [3.079, 5.326, -10.384], [-0.001, 10.662, -10.385], [-1.484, 7.994, -10.27], [0.028, 5.376, -10.269], [-4.621, 11.541, -9.909], [3.069, 3.556, -9.781], [-1.54, 11.538, -9.781], [-3.066, 8.872, -9.779], [-0.002, 3.567, -9.778], [-1.524, 6.226, -9.706], [1.568, 6.244, -9.672], [0.038, 8.894, -9.673], [-4.618, 11.542, -7.968], [3.072, 3.55, -7.897], [-1.542, 11.543, -7.897], [-3.077, 8.881, -7.876], [-0.0, 3.553, -7.876], [-1.537, 6.218, -7.821], [1.546, 6.224, -7.82], [0.01, 8.885, -7.82], [-4.618, 9.777, -7.282], [0.005, 1.77, -7.283], [-3.088, 12.425, -7.288], [-1.541, 9.772, -7.247], [1.54, 4.437, -7.246], [-3.071, 7.114, -7.219], [-1.527, 4.441, -7.219], [0.004, 7.107, -7.213], [-3.082, 12.428, -5.377], [0.005, 1.77, -5.373], [-1.542, 9.773, -5.352], [-4.616, 9.776, -5.373], [0.002, 7.106, -5.331], [-3.074, 7.111, -5.335], [1.541, 4.434, -5.352], [-1.53, 4.438, -5.335], [-1.539, 11.549, -4.733], [1.538, 0.889, -4.73], [-0.002, 8.885, -4.716], [-3.08, 8.887, -4.722], [1.541, 6.213, -4.716], [-1.537, 6.217, -4.711], [3.08, 3.548, -4.733], [0.005, 3.545, -4.722], [-1.538, 11.543, -2.832], [1.538, 0.888, -2.832], [0.0, 8.879, -2.832], [-3.076, 8.879, -2.832], [1.538, 6.215, -2.832], [-1.538, 6.215, -2.832], [3.076, 3.552, -2.832], [0.0, 3.552, -2.832], [0.0, 10.655, -2.209], [-3.076, 10.655, -2.209], [-3.076, 5.327, -2.209], [-1.538, 7.991, -2.209], [-1.538, 2.664, -2.209], [0.0, 5.327, -2.209], [0.0, 0.0, -2.209], [1.538, 2.664, -2.209], [0.0, 10.655, -0.315], [-3.076, 10.655, -0.315], [-3.076, 5.327, -0.315], [-1.538, 7.991, -0.315], [-1.538, 2.664, -0.315], [0.0, 5.327, -0.315], [0.0, 0.0, -0.315], [1.538, 2.664, -0.315], [-1.538, 11.543, 0.315], [1.538, 0.888, 0.315], [0.0, 8.879, 0.315], [-3.076, 8.879, 0.315], [1.538, 6.215, 0.315], [-1.538, 6.215, 0.315], [3.076, 3.552, 0.315], [0.0, 3.552, 0.315], [-1.538, 11.543, 2.203], [1.538, 0.888, 2.203], [0.0, 8.879, 2.203], [-3.076, 8.879, 2.203], [1.538, 6.215, 2.203], [-1.538, 6.215, 2.203], [3.076, 3.552, 2.203], [0.0, 3.552, 2.203], [-3.076, 12.431, 2.826], [0.0, 1.776, 2.826], [-1.538, 9.767, 2.826], [-4.614, 9.767, 2.826], [0.0, 7.103, 2.826], [-3.076, 7.103, 2.826], [1.538, 4.44, 2.826], [-1.538, 4.44, 2.826], [-3.079, 12.436, 4.722], [-0.002, 1.778, 4.729], [-1.534, 9.769, 4.714], [-4.611, 9.773, 4.719], [0.003, 7.097, 4.722], [-3.069, 7.102, 4.719], [1.537, 4.439, 4.731], [-1.537, 4.436, 4.729], [-1.538, 11.549, 5.333], [1.536, 0.893, 5.355], [0.006, 8.875, 5.333], [-3.07, 8.882, 5.334], [1.54, 6.212, 5.366], [-1.534, 6.21, 5.355], [3.074, 3.554, 5.366], [-0.0, 3.551, 5.366], [0.002, 8.869, 7.213], [-1.545, 11.549, 7.213], [-3.063, 8.886, 7.218], [-1.529, 6.214, 7.251], [1.542, 0.895, 7.252], [1.542, 6.213, 7.266], [3.077, 3.556, 7.266], [0.007, 3.555, 7.266], [-0.001, 10.654, 7.785], [-1.528, 7.992, 7.837], [-3.069, 10.662, 7.838], [-3.073, 5.33, 7.866], [0.004, 0.0, 7.866], [0.006, 5.323, 7.891], [1.538, 2.67, 7.892], [-1.528, 2.669, 7.899], [-0.033, 10.634, 9.638], [-1.551, 8.018, 9.741], [-3.058, 10.628, 9.742], [1.491, 8.05, 9.763], [-1.509, 13.248, 9.764], [0.013, 5.355, 9.805], [1.569, 2.66, 9.805], [-1.537, 2.664, 9.811], [-3.092, 8.869, 10.306], [-1.53, 6.26, 10.409], [-0.023, 8.918, 10.411], [-1.514, 11.502, 10.412], [-4.57, 11.527, 10.41], [1.53, 6.227, 10.458], [3.082, 3.537, 10.459], [0.011, 3.558, 10.523], [0.06, 1.429, 12.143], [-1.81, 4.668, 12.143], [-4.214, 8.234, 12.256], [-2.86, 11.508, 12.612], [-0.699, 7.762, 12.613], [1.429, 4.38, 12.665], [-2.796, 6.621, 14.052], [-4.892, 10.263, 14.058], [-0.732, 3.131, 14.14], [-2.684, 9.114, 14.393], [1.433, 2.06, 14.48], [-0.577, 5.546, 14.478], [1.642, 6.872, 15.491], [-0.438, 10.412, 15.466], [3.695, 3.318, 15.5], [0.411, 3.795, 16.59], [-1.677, 7.335, 16.501], [-3.716, 10.874, 16.517], [2.676, 5.104, 17.578], [0.59, 8.65, 17.533], [-1.44, 12.183, 17.549], [0.518, 6.25, 18.064], [-1.528, 9.772, 18.041], [2.595, 2.673, 18.072], [-1.85, 4.885, 19.125], [-3.886, 8.407, 19.112], [0.223, 1.307, 19.14], [1.485, 4.435, 20.141], [-0.556, 7.981, 20.14], [-2.604, 11.503, 20.14], [-0.774, 3.139, 21.183], [-2.799, 6.68, 21.224], [-4.853, 10.198, 21.186], [-0.695, 5.567, 21.714], [-2.712, 9.057, 21.714], [1.377, 1.984, 21.719], [1.648, 6.932, 22.746], [-0.357, 10.402, 22.745], [3.719, 3.338, 22.691], [0.331, 3.852, 23.736], [-1.68, 7.327, 23.883], [-3.681, 10.801, 23.738], [2.59, 5.145, 24.731], [0.647, 8.67, 24.897], [-1.434, 12.114, 24.732]]}}, {"contact_face": "(001)", "contact_strains_percent": [-0.1, -2.0], "area_angstrom2": 57.4, "formula": "C63Ni24Si70Y23", "electron_barrier_eV": 1.66, "hole_barrier_eV": 1.47, "interface_energy_J_per_m2": 1.17, "rough_electron_barrier_at_the_opposite_face_eV": 1.29, "k_mesh": [4, 4, 1], "largest_force_eV_per_angstrom": 0.082, "relaxation_settled": true, "thickest_mixed_layer_angstrom": 0.6, "contact_atoms": 47, "contact_atoms_over_3.6_angstrom_from_the_semiconductors": 32, "structure_from_the_learned_potential": {"lattice_angstrom": [[6.152, 5.327, 0.0], [-7.689, 2.664, 0.0], [-2.561, -1.795, 41.148]], "species": ["Ni", "Ni", "Y", "Y", "Ni", "Y", "Y", "Y", "Ni", "Y", "Si", "Ni", "Ni", "Si", "Si", "Si", "Si", "Si", "Si", "Si", "C", "C", "C", "C", "C", "C", "C", "Si", "Si", "Si", "Si", "Si", "Si", "Si", "C", "C", "C", "C", "C", "C", "C", "Si", "Si", "Si", "Si", "Si", "Si", "Si", "C", "C", "C", "C", "C", "C", "C", "Si", "Si", "Si", "Si", "Si", "Si", "Si", "C", "C", "C", "C", "C", "C", "C", "Si", "Si", "Si", "Si", "Si", "Si", "Si", "C", "C", "C", "C", "C", "C", "C", "Si", "Si", "Si", "Si", "Si", "Si", "Si", "C", "C", "C", "C", "C", "C", "C", "Si", "Si", "Si", "Si", "Si", "Si", "Si", "C", "C", "C", "C", "C", "C", "C", "Si", "Si", "Si", "Si", "Si", "Si", "Si", "C", "C", "C", "C", "C", "C", "C", "Si", "Si", "Si", "Si", "Si", "Si", "Si", "C", "C", "C", "C", "C", "C", "C", "Si", "Si", "Si", "Si", "Si", "Si", "Y", "Ni", "Ni", "Ni", "Ni", "Y", "Y", "Ni", "Y", "Y", "Ni", "Y", "Y", "Ni", "Ni", "Ni", "Ni", "Y", "Y", "Y", "Y", "Ni", "Ni", "Ni", "Ni", "Y", "Y", "Y", "Y", "Ni", "Ni", "Ni", "Ni", "Y", "Y"], "cartesian_positions_angstrom": [[-5.16, 4.226, -15.636], [-2.053, 6.918, -15.604], [-2.253, 4.061, -15.633], [0.751, 6.748, -15.55], [-6.99, 3.302, -14.398], [3.737, 5.898, -13.856], [0.944, 3.653, -13.631], [-4.36, 3.754, -12.953], [-1.53, 2.896, -12.832], [-1.537, 6.269, -12.759], [0.021, 1.222, -12.418], [1.554, 6.166, -11.948], [3.142, 3.682, -11.854], [-1.537, 2.672, -10.514], [1.533, 2.636, -10.449], [0.045, 5.273, -10.439], [-3.125, 5.327, -10.384], [3.108, 5.371, -10.37], [0.001, 0.089, -10.312], [-4.642, 2.598, -10.321], [-1.529, 6.223, -9.874], [-3.09, 3.543, -9.809], [-0.001, 3.524, -9.793], [3.06, 3.572, -9.728], [-1.546, 0.934, -9.724], [1.536, 6.178, -9.714], [-6.125, 3.557, -9.705], [-1.536, 6.219, -7.911], [0.004, 3.545, -7.895], [-3.079, 3.551, -7.891], [3.07, 3.559, -7.862], [-1.542, 0.907, -7.853], [-6.141, 3.562, -7.835], [1.534, 6.203, -7.841], [-1.537, 4.444, -7.288], [4.619, 4.444, -7.269], [-0.008, 7.1, -7.258], [-4.601, 4.448, -7.244], [-3.085, 1.785, -7.244], [1.531, 4.432, -7.241], [0.0, 1.783, -7.241], [0.0, 1.781, -5.348], [1.535, 4.437, -5.348], [-4.607, 4.442, -5.348], [4.618, 4.44, -5.36], [-3.078, 1.78, -5.348], [-1.537, 4.443, -5.368], [-0.004, 7.101, -5.353], [-6.15, 3.552, -4.725], [3.078, 3.554, -4.724], [-3.071, 3.554, -4.724], [-1.539, 6.214, -4.727], [-1.538, 0.888, -4.726], [-0.003, 3.555, -4.723], [1.536, 6.216, -4.723], [-6.152, 3.552, -2.832], [3.076, 3.552, -2.832], [-3.076, 3.552, -2.832], [-1.538, 6.215, -2.832], [-1.538, 0.888, -2.832], [0.0, 3.552, -2.832], [1.538, 6.215, -2.832], [-4.614, 2.664, -2.209], [-3.076, 5.327, -2.209], [-1.538, 2.664, -2.209], [0.0, 5.327, -2.209], [0.0, 0.0, -2.209], [1.538, 2.664, -2.209], [3.076, 5.327, -2.209], [-4.614, 2.664, -0.315], [-3.076, 5.327, -0.315], [-1.538, 2.664, -0.315], [0.0, 5.327, -0.315], [0.0, 0.0, -0.315], [1.538, 2.664, -0.315], [3.076, 5.327, -0.315], [-6.152, 3.552, 0.315], [3.076, 3.552, 0.315], [-3.076, 3.552, 0.315], [-1.538, 6.215, 0.315], [-1.538, 0.888, 0.315], [0.0, 3.552, 0.315], [1.538, 6.215, 0.315], [-6.152, 3.552, 2.203], [3.076, 3.552, 2.203], [-3.076, 3.552, 2.203], [-1.538, 6.215, 2.203], [-1.538, 0.888, 2.203], [0.0, 3.552, 2.203], [1.538, 6.215, 2.203], [0.0, 1.776, 2.826], [1.538, 4.44, 2.826], [-4.614, 4.44, 2.826], [4.614, 4.44, 2.826], [-3.076, 1.776, 2.826], [-1.538, 4.44, 2.826], [0.0, 7.103, 2.826], [-0.001, 1.775, 4.718], [1.542, 4.437, 4.726], [-4.615, 4.442, 4.724], [4.61, 4.436, 4.724], [-3.076, 1.777, 4.72], [-1.537, 4.44, 4.719], [-0.0, 7.102, 4.723], [-6.155, 3.552, 5.351], [3.078, 3.548, 5.372], [-3.076, 3.555, 5.35], [-1.541, 6.213, 5.354], [-1.539, 0.886, 5.348], [0.001, 3.549, 5.35], [1.54, 6.214, 5.355], [-1.543, 0.879, 7.233], [0.002, 3.545, 7.235], [-3.077, 3.56, 7.236], [-6.159, 3.557, 7.238], [-1.544, 6.206, 7.242], [1.547, 6.213, 7.243], [3.08, 3.547, 7.276], [-4.618, 2.674, 7.848], [-1.546, 2.657, 7.844], [0.001, 5.323, 7.848], [-1.542, 7.981, 7.86], [1.53, 2.662, 7.885], [3.085, 5.327, 7.886], [-3.066, 5.318, 7.912], [-4.622, 2.686, 9.726], [-1.556, 2.653, 9.72], [0.0, 5.321, 9.724], [-1.542, 7.979, 9.746], [1.549, 2.686, 9.798], [3.101, 5.294, 9.803], [-3.087, 5.325, 9.848], [1.545, 6.232, 10.3], [-6.175, 3.552, 10.37], [-0.039, 3.555, 10.358], [-1.51, 0.896, 10.398], [-3.09, 3.512, 10.425], [-1.498, 6.208, 10.422], [3.074, 3.546, 10.43], [1.467, 6.472, 12.125], [-0.37, 3.501, 12.218], [-6.355, 3.353, 12.242], [-1.348, 1.146, 12.302], [-1.118, 6.293, 12.318], [-2.953, 3.209, 12.374], [3.082, 3.427, 12.867], [0.629, 4.99, 13.472], [3.055, 6.109, 13.625], [0.574, 2.174, 13.747], [5.627, 5.032, 13.785], [-5.084, 2.551, 14.593], [-1.844, 4.783, 14.638], [4.278, 4.203, 15.746], [-1.635, 1.584, 15.897], [1.487, 4.356, 15.959], [1.1, 1.568, 16.115], [-1.0, 7.007, 17.226], [-4.021, 4.455, 17.32], [-4.257, 1.602, 17.308], [-1.147, 4.136, 17.366], [0.69, 5.173, 18.646], [-2.398, 2.497, 18.658], [3.53, 5.012, 18.769], [0.455, 2.296, 18.786], [-4.934, 2.305, 19.997], [-1.827, 4.97, 20.034], [-1.631, 7.8, 20.098], [-4.676, 5.169, 20.098], [4.212, 4.2, 21.461], [1.15, 1.512, 21.469], [1.372, 4.362, 21.556], [-1.706, 1.708, 21.553], [-0.92, 7.005, 22.802], [-3.987, 4.359, 22.796], [-4.229, 1.516, 22.831], [-1.143, 4.164, 22.863], [0.669, 5.077, 24.3], [-2.307, 2.512, 24.303], [3.492, 5.032, 24.327], [0.491, 2.247, 24.338]]}, "structure_relaxed_in_r2scan": {"lattice_angstrom": [[6.152, 5.327, 0.0], [-7.689, 2.664, 0.0], [-2.545, -1.766, 41.145]], "species": ["Ni", "Ni", "Y", "Y", "Ni", "Y", "Y", "Y", "Ni", "Y", "Si", "Ni", "Ni", "Si", "Si", "Si", "Si", "Si", "Si", "Si", "C", "C", "C", "C", "C", "C", "C", "Si", "Si", "Si", "Si", "Si", "Si", "Si", "C", "C", "C", "C", "C", "C", "C", "Si", "Si", "Si", "Si", "Si", "Si", "Si", "C", "C", "C", "C", "C", "C", "C", "Si", "Si", "Si", "Si", "Si", "Si", "Si", "C", "C", "C", "C", "C", "C", "C", "Si", "Si", "Si", "Si", "Si", "Si", "Si", "C", "C", "C", "C", "C", "C", "C", "Si", "Si", "Si", "Si", "Si", "Si", "Si", "C", "C", "C", "C", "C", "C", "C", "Si", "Si", "Si", "Si", "Si", "Si", "Si", "C", "C", "C", "C", "C", "C", "C", "Si", "Si", "Si", "Si", "Si", "Si", "Si", "C", "C", "C", "C", "C", "C", "C", "Si", "Si", "Si", "Si", "Si", "Si", "Si", "C", "C", "C", "C", "C", "C", "C", "Si", "Si", "Si", "Si", "Si", "Si", "Y", "Ni", "Ni", "Ni", "Ni", "Y", "Y", "Ni", "Y", "Y", "Ni", "Y", "Y", "Ni", "Ni", "Ni", "Ni", "Y", "Y", "Y", "Y", "Ni", "Ni", "Ni", "Ni", "Y", "Y", "Y", "Y", "Ni", "Ni", "Ni", "Ni", "Y", "Y"], "cartesian_positions_angstrom": [[-5.184, 4.234, -15.628], [-2.06, 6.873, -15.606], [-2.279, 4.03, -15.615], [0.771, 6.754, -15.565], [-6.99, 3.227, -14.387], [3.719, 5.823, -13.856], [0.894, 3.585, -13.645], [-4.427, 3.775, -12.938], [-1.568, 2.9, -12.789], [-1.53, 6.218, -12.764], [-0.056, 1.181, -12.468], [1.562, 6.152, -11.929], [3.086, 3.675, -11.854], [-1.538, 2.69, -10.496], [1.554, 2.666, -10.453], [0.056, 5.272, -10.436], [-3.136, 5.327, -10.402], [3.133, 5.37, -10.376], [0.001, 0.082, -10.348], [-4.631, 2.595, -10.319], [-1.527, 6.214, -9.892], [-3.092, 3.549, -9.788], [0.009, 3.533, -9.776], [3.074, 3.582, -9.707], [-1.53, 0.938, -9.721], [1.553, 6.179, -9.715], [-6.125, 3.561, -9.73], [-1.533, 6.221, -7.92], [0.01, 3.549, -7.89], [-3.081, 3.559, -7.883], [3.075, 3.568, -7.855], [-1.535, 0.91, -7.857], [-6.138, 3.569, -7.852], [1.543, 6.206, -7.843], [-1.534, 4.449, -7.281], [4.628, 4.448, -7.26], [-0.002, 7.106, -7.263], [-4.604, 4.452, -7.236], [-3.078, 1.788, -7.239], [1.536, 4.44, -7.23], [0.007, 1.786, -7.236], [0.003, 1.782, -5.349], [1.537, 4.441, -5.345], [-4.608, 4.444, -5.348], [4.622, 4.442, -5.359], [-3.076, 1.783, -5.348], [-1.536, 4.446, -5.367], [-0.003, 7.104, -5.358], [-6.149, 3.553, -4.723], [3.08, 3.556, -4.721], [-3.07, 3.557, -4.722], [-1.536, 6.217, -4.725], [-1.536, 0.89, -4.723], [-0.002, 3.557, -4.721], [1.537, 6.22, -4.722], [-6.152, 3.552, -2.832], [3.076, 3.552, -2.832], [-3.076, 3.552, -2.832], [-1.538, 6.215, -2.832], [-1.538, 0.888, -2.832], [0.0, 3.552, -2.832], [1.538, 6.215, -2.832], [-4.614, 2.664, -2.209], [-3.076, 5.327, -2.209], [-1.538, 2.664, -2.209], [0.0, 5.327, -2.209], [0.0, 0.0, -2.209], [1.538, 2.664, -2.209], [3.076, 5.327, -2.209], [-4.614, 2.664, -0.315], [-3.076, 5.327, -0.315], [-1.538, 2.664, -0.315], [0.0, 5.327, -0.315], [0.0, 0.0, -0.315], [1.538, 2.664, -0.315], [3.076, 5.327, -0.315], [-6.152, 3.552, 0.315], [3.076, 3.552, 0.315], [-3.076, 3.552, 0.315], [-1.538, 6.215, 0.315], [-1.538, 0.888, 0.315], [0.0, 3.552, 0.315], [1.538, 6.215, 0.315], [-6.152, 3.552, 2.203], [3.076, 3.552, 2.203], [-3.076, 3.552, 2.203], [-1.538, 6.215, 2.203], [-1.538, 0.888, 2.203], [0.0, 3.552, 2.203], [1.538, 6.215, 2.203], [0.0, 1.776, 2.826], [1.538, 4.44, 2.826], [-4.614, 4.44, 2.826], [4.614, 4.44, 2.826], [-3.076, 1.776, 2.826], [-1.538, 4.44, 2.826], [0.0, 7.103, 2.826], [-0.003, 1.775, 4.72], [1.54, 4.438, 4.726], [-4.617, 4.442, 4.724], [4.61, 4.436, 4.724], [-3.077, 1.778, 4.722], [-1.539, 4.439, 4.721], [-0.002, 7.102, 4.726], [-6.156, 3.553, 5.35], [3.076, 3.55, 5.367], [-3.079, 3.556, 5.348], [-1.542, 6.213, 5.352], [-1.541, 0.885, 5.346], [0.0, 3.55, 5.347], [1.54, 6.215, 5.353], [-1.547, 0.881, 7.234], [0.002, 3.547, 7.235], [-3.079, 3.563, 7.236], [-6.163, 3.56, 7.24], [-1.545, 6.209, 7.244], [1.544, 6.215, 7.244], [3.078, 3.549, 7.273], [-4.621, 2.677, 7.843], [-1.548, 2.66, 7.834], [0.0, 5.325, 7.846], [-1.548, 7.986, 7.858], [1.53, 2.663, 7.884], [3.081, 5.33, 7.886], [-3.068, 5.322, 7.905], [-4.626, 2.683, 9.721], [-1.558, 2.656, 9.707], [-0.007, 5.325, 9.726], [-1.546, 7.986, 9.747], [1.549, 2.685, 9.806], [3.096, 5.296, 9.81], [-3.093, 5.332, 9.845], [1.538, 6.234, 10.309], [-6.178, 3.545, 10.375], [-0.042, 3.556, 10.35], [-1.518, 0.909, 10.404], [-3.093, 3.516, 10.409], [-1.498, 6.219, 10.419], [3.072, 3.548, 10.437], [1.466, 6.432, 12.13], [-0.362, 3.475, 12.201], [-6.308, 3.359, 12.248], [-1.387, 1.166, 12.306], [-1.159, 6.297, 12.312], [-2.94, 3.295, 12.329], [3.111, 3.404, 12.879], [0.64, 4.942, 13.462], [3.034, 6.028, 13.643], [0.574, 2.177, 13.724], [5.637, 5.075, 13.769], [-5.093, 2.503, 14.586], [-1.821, 4.827, 14.62], [4.274, 4.24, 15.792], [-1.599, 1.596, 15.882], [1.494, 4.327, 15.943], [1.122, 1.545, 16.072], [-1.002, 7.019, 17.223], [-4.006, 4.461, 17.289], [-4.228, 1.581, 17.321], [-1.129, 4.132, 17.389], [0.682, 5.179, 18.62], [-2.391, 2.507, 18.634], [3.528, 5.003, 18.756], [0.483, 2.284, 18.771], [-4.929, 2.307, 19.982], [-1.824, 4.965, 20.049], [-1.642, 7.809, 20.128], [-4.679, 5.16, 20.134], [4.225, 4.189, 21.442], [1.148, 1.506, 21.433], [1.371, 4.359, 21.55], [-1.723, 1.713, 21.558], [-0.915, 7.026, 22.814], [-3.992, 4.351, 22.814], [-4.214, 1.497, 22.881], [-1.135, 4.169, 22.873], [0.682, 5.088, 24.246], [-2.325, 2.513, 24.303], [3.508, 5.014, 24.358], [0.492, 2.252, 24.318]]}}], "notes_on_the_results": {"notes": ["the search could add or remove atoms at the chemical potentials given, as if from a reservoir, and the interface energy includes what that gained; had the two crystals been their only source, with pure elements left over, the same cells would give 1.33 J/m², or less if those elements reacted in turn"]}, "run_times": ["structure search with the learned potential PET-MAD, 2 runs (180 to 200 atoms): 861 to 989 s each on 16 vCPUs (AMD EPYC).", "r²SCAN relaxation in our DFT code, 2 runs (180 to 200 atoms): 234 to 260 s each on 16 vCPUs (AMD EPYC).", "r²SCAN single point in our DFT code (200 atoms): 1,169 s on 16 vCPUs (AMD EPYC).", "r²SCAN single point in our DFT code (180 atoms): 203 s on 16 vCPUs (AMD EPYC)."]}